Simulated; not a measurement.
{"formula": "LaFe4Sn6", "space_group": "I-42m", "property": "orbital make-up of the electronic states", "method": {"name": "r²SCAN, with Löwdin's projections of the states", "program": "our DFT code", "known_error": "In our tests on 61 crystals, our DFT code and VASP agreed within 0.05 eV on a centre and 1 point on a share nine times in ten, but another choice of orbitals often changes a share by 10 to 60% of itself, and typically moves a centre by 0.1 eV, or by 0.3 for an early metal's d and 0.7 for a metal's p."}, "notes": ["Our DFT code projects the states on free atoms' orbitals, made orthogonal by Löwdin's method, and our own script averages over energy, so counts and shares are approximate.", "A shell's centre is the mean energy of the middle 80% of its filled states, over all its element's atoms, and its marks are the means around their 10% and 90% points. Its count includes its share of the bonds, so a formally empty shell has one too.", "Energies are from the Fermi level, and states are counted down to −12 eV, or −17 for La 5d, Sn 5s and Sn 5p. A shell may have gaps between its marks, so its centre is a mean and needn't be a level. Weight in a distant band can pull a mark far out, and the centre too.", "Densities of states are of both spins, and are converged to about 5%, except beside narrow peaks and in dips. Those at the Fermi level are averaged over about 0.1 eV, so beside a steep edge they take in its tail.", "The rest of the states lies in shells that aren't named, such as most elements' outer s, or in no orbital, as between the atoms. Most metals' empty p shells aren't projected on, so their neighbours' counts and shares take in part of that weight.", "The d shell of La is wide enough to take in part of the neighbours' states, so its weight in the filled states and at the Fermi level can be too high.", "The f shell of La is empty in the free atom, so its count is mixed in from other states, and its weight in the filled states and at the Fermi level depends much on the projection.", "These states are calculated without spin–orbit coupling, which would split Sn 5p.", "The remaining notes are on the crystal's structure and ground state.", "r²SCAN puts the magnetic metals Cr, Fe and Co too low in energy beside many of their compounds, so one that has been made can seem unstable, most of all where that element is among its competing phases. r²SCAN puts grey tin, the reference for Sn, about 0.1 eV per atom too far below white tin, the metal (against the real difference in Mehl et al., arXiv:2010.07168). So a metal's formation energy can be about 0.1 eV too high for each Sn atom, as our fit to measured intermetallics also finds, with a wide scatter. That changes its energy above the hull only where elemental Sn is a competing phase.", "r²SCAN can give a metal moments that are too large, or that the real one lacks, and can choose the wrong order."], "values": {"filled_shells": {"La 5d": {"electrons_per_atom": 2.3, "centre_eV": -2.66, "lower_mark_eV": -7.7, "upper_mark_eV": -0.6}, "La 4f": {"electrons_per_atom": 0.2, "centre_eV": -1.31, "lower_mark_eV": -4.6, "upper_mark_eV": -0.2}, "Fe 3d": {"electrons_per_atom": 6.8, "centre_eV": -2.78, "lower_mark_eV": -4.6, "upper_mark_eV": -0.9}, "Sn 5s": {"electrons_per_atom": 1.5, "centre_eV": -7.49, "lower_mark_eV": -9.9, "upper_mark_eV": -2.8}, "Sn 5p": {"electrons_per_atom": 2.7, "centre_eV": -3.24, "lower_mark_eV": -7.2, "upper_mark_eV": -0.8}}, "states_at_the_fermi_level_per_eV_per_atom": 0.4, "mean_states_per_eV_per_atom_in_ranges_from_the_fermi_level": {"−1.5 to 0 eV": 0.63, "−0.3 to 0 eV": 0.49, "0 to 0.3 eV": 0.5, "0 to 1.5 eV": 0.74}, "shares_at_the_fermi_level_percent": {"Fe 3d": 41, "Sn 5p": 35, "La 5d": 8, "Sn 5s": 6, "La 4f": 3, "the rest": 6}, "states_at_the_fermi_level_per_eV_per_atom_of_its_element": {"La 5d": 0.37, "La 4f": 0.11, "Fe 3d": 0.46, "Sn 5s": 0.046, "Sn 5p": 0.26}}, "structure": {"cell": {"a": 7.01, "c": 9.464}, "sites": [["La", "2a", 0, 0, 0], ["Fe", "8i", 0.1465, 0.1465, 0.4336], ["Sn", "4c", 0, 0.5, 0], ["Sn", "8i", 0.1983, 0.1983, 0.7122]], "relaxed_in": "r²SCAN", "starting_structure": "a guess, made by putting other elements into another crystal's structure, and relaxing or resizing it with learned potentials"}, "ground_state": {"method": "r²SCAN", "program": "our DFT code", "energy_above_hull_meV_per_atom": 137, "magnetic_order": "ferromagnetic"}, "notes_on_the_results": {"notes": ["Within 1.5 eV of the Fermi level the density of states, per eV and atom and averaged over about 0.1 eV, is highest (0.98) at +1.30 eV. Within 1.5 eV of the Fermi level it is lowest (0.40) at −0.05 eV."]}, "run_times": {"this_property": ["Our DFT code, r²SCAN single point with density of states (11 atoms, 7×7×7 k-mesh, 13×13×13 k-mesh for the density of states, spin-polarised): 97 s on 16 vCPUs (AMD EPYC)."]}}